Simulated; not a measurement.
{"formula": "V3Au2", "space_group": "I4/mmm", "property": "dilute substitutional solute", "of": {"solute": "Si"}, "method": {"name": "r²SCAN supercell, relaxed in a fixed cell and corrected for its strain", "program": "dft", "known_error": "In pure non-magnetic metals, plain r²SCAN missed 22 measured heats of solution by 0.13 eV on average and up to 0.5, 32 changes of volume by 0.6 Å³ and up to 3.8, with transition metals' the worst, and 18 bindings with a vacancy by 0.07 eV and up to 0.2, and all three heats at saturation were 0.3 to 0.7 eV too high; no compound was checked; no magnet was checked in this functional."}, "notes": ["One atom of Si took the place of one of V or Au in an antiferromagnetic supercell of 60 atoms that repeats every 9.8 Å, and the atoms were relaxed in the fixed cell. Each of three unlike sites was calculated.", "An element's sites are numbered in the order in which the structure lists them.", "The values leave out spin–orbit coupling.", "The remaining notes are on the crystal's structure and ground state.", "r²SCAN can give a metal moments that are too large, or that the real one lacks, and can choose the wrong order."], "values": {"replaces": "V", "site": ["V", "2a", 0, 0, 0], "heat_of_solution_from_its_element_eV": -0.78, "chemical_potential_of_the_replaced_atom_for_that_heat_from_its_element_eV": -0.09, "heat_of_solution_at_saturation_eV": 0.98, "change_of_volume_Å3_per_solute_atom": 1.0}, "structure": {"cell": {"a": 3.114, "c": 15.664}, "sites": [["V", "2a", 0, 0, 0], ["V", "4e", 0, 0, 0.4126], ["Au", "4e", 0, 0, 0.1897]], "relaxed_in": "r²SCAN", "starting_structure": "a calculated one from the Open Quantum Materials Database"}, "ground_state": {"method": "r²SCAN", "program": "dft", "energy_above_hull_meV_per_atom": 16, "magnetic_order": "antiferromagnetic"}, "notes_on_the_results": {"notes": ["Its heat of solution on V1 is −0.78 eV, counted from Si (space group Fd-3m), so dissolving it gives off heat. That is for the growth of the host that favours the solute most, with a chemical potential, counted from the element at 0 K, of −0.09 eV for V, in equilibrium with solid VAu₂ from the Materials Project and solid V₃Au from the Materials Project. The heat would be 0.01 eV on V2 and 0.08 eV on Au, in the growth that favours each. At saturation the heat on V1 is 0.98 eV, with chemical potentials, counted from the elements at 0 K, of −1.76 eV for Si and −0.09 eV for V, in equilibrium with solid VAu₂ from the Materials Project, solid V₃Au from the Materials Project and solid V₃Si from the Materials Project. The higher the heat at saturation, the less dissolves.", "With the Si on V1, relaxing moves the nearest atoms: 8 V by 0.04 Å outwards; 2 Au by 0.05 Å outwards. The Si stays on the site, and as nearest neighbours has 12 V at 2.63 to 3.06 Å and 2 Au at 3.03 Å. By the cell's stress and the host's bulk modulus, each atom of Si would swell the crystal by 1.0 Å³, or 7% of a mean atom's volume. The Si has next to no moment.", "On V2 the Si would change the volume by −2.6 Å³, and has 5 V at 2.57 to 2.66 Å and 4 Au at 2.69 Å. On Au it would change the volume by −4.3 Å³, and has 5 V at 2.64 to 2.83 Å and 8 Au at 2.83 to 3.16 Å.", "No site between the atoms was calculated. Each cell was relaxed again after the Si had been pushed 0.3 Å off its place, so that no symmetry could hold it. That gained no more than 0.02 eV. A lower form may still have been missed. Zero-point motion and the entropy of vibrations are left out."]}, "run_times": {"this_property": ["Choice of a supercell: 6 s on 16 vCPUs (Intel Xeon).", "r²SCAN single point, 6 runs (spin-polarised): from 2.6 min (10 atoms, 1,050 k-points) to 14 min (60 atoms, 175 k-points) on 16 vCPUs (Intel Xeon), summing to 42 min.", "r²SCAN relaxation in a fixed cell, 9 runs (60 atoms, 24 k-points, spin-polarised): from 2.4 min (4 steps) to 8.8 min (6 steps) on 16 vCPUs (Intel Xeon), summing to 43 min.", "Together these used 23 vCPU-hours.", "Its runs, timed or not, include those on the perfect crystal, but not any shared ones behind its elements' energies and its competing phases."]}}